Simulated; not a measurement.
{"formula": "KSc5Se8", "space_group": "C2/m", "property": "refractive index and optical absorption", "method": {"name": "r²SCAN+rVV10 by independent particles, moved to HSE06's gap, without excitons, local fields, phonons or spin–orbit coupling", "program": "dft", "known_error": "In our tests on 54 crystals with direct gaps over 1.2 eV, it missed the refractive index measured below the gap by 3% on average, while Abbe numbers were about a quarter too high, and absorption near the edge was often only half the measured."}, "notes": ["The onsets share the error of HSE06's gap. In our tests on 150 semiconductors to which it gave 1 to 4 eV, HSE06 missed the measured gap by 0.3 eV on average, and was up to about 1 eV too narrow in ionic ones.", "Coordinates of k are in the reciprocal axes of the conventional cell.", "The remaining notes are on the crystal's structure and ground state.", "The gap in r²SCAN+rVV10 is typically 20 to 30% too narrow, by our tests."], "caution": "Some of these results are doubtful; see the notes after them.", "values": {"refractive_index_at_long_wavelengths": 2.66, "electronic_permittivity": 7.06, "refractive_index_at_589_nm": 3.02, "refractive_index_at_589_nm_by_polarisation": {"at 13° from c": 2.91, "at 28° from a": 3.01, "along b": 3.12}, "birefringence_at_long_wavelengths": 0.123, "birefringence_at_589_nm": 0.216, "abbe_number": null, "onset_of_direct_absorption_at_1_per_μm_eV": 2.29, "onset_above_band_gap_eV": 0.43, "onset_of_direct_absorption_at_10_per_μm_eV": 2.81, "direct_absorption_at_589_nm_per_μm": 0.11, "efficiency_of_an_ideal_solar_cell_0.5_μm_thick_by_direct_absorption_percent": 13.1}, "structure": {"cell": {"a": 19.856, "b": 3.87, "c": 9.479, "beta": 104.59}, "sites": [["K", "2a", 0, 0, 0], ["Sc", "2d", 0, 0.5, 0.5], ["Sc", "4i", 0.1551, 0, 0.4623], ["Sc", "4i", 0.2044, 0, 0.8438], ["Se", "4i", 0.0768, 0, 0.6563], ["Se", "4i", 0.2659, 0, 0.347], ["Se", "4i", 0.3339, 0, 0.0042], ["Se", "4i", 0.4183, 0, 0.6914]], "relaxed_in": "r²SCAN+rVV10", "starting_structure": "a calculated one from the Alexandria database"}, "ground_state": {"method": "r²SCAN+rVV10", "program": "dft", "energy_above_hull_meV_per_atom": 5, "magnetic_order": "none"}, "notes_on_the_results": {"notes": ["Every transition is moved up by 0.53 eV, which makes the least direct gap 2.05 eV, as in HSE06. The band gap in HSE06 is 1.87 eV, and without phonons nothing is absorbed between the two.", "The transition across r²SCAN+rVV10's least direct gap, at a point near k = (0.2, 0, 0.01), is weak: its Kane energy 2|p|²/m is 0.02 eV, as a mean over polarisations. The first transition at that point whose mean Kane energy is 1 eV or more lies 0.76 eV higher.", "Some polarisation reaches 1 per μm at 2.24 eV, and at 2.57 eV all of them do, a spread of 0.33 eV. The first polarisation lies along b and the last at 3° from a, 90° apart. In between, the strongest absorption falls back to 1.5 per μm, at 2.46 eV.", "Up to 9 eV, the mean ε₂, smoothed by 0.1 eV, has peaks of 9.1 at 3.4 eV and 8.0 at 5.3 eV.", "Light of 589 nm lies above the direct gap, so the index there is the real part of a complex one, which we haven't tested and which can change fast with the wavelength. The mean index rises by 0.4525 from 656 to 486 nm, for an Abbe number of 4.5, which doesn't count, since the crystal absorbs at or near those wavelengths.", "Sunlight (AM1.5G) offers 17.8 mA/cm² above the band gap of 1.87 eV, of which a film 500 nm thick on a mirror, with no reflection at its front, absorbs 9.2 by direct transitions. With only the radiative loss of a perfect absorber with that gap, a film's efficiency would be 13.1%.", "Spin–orbit coupling, which is left out, narrows the least direct gap by 0.12 eV, and may move the onsets by as much."]}, "run_times": {"this_property": ["HSE06 single point with band energies (14 atoms, 60 k-points, bands at 4 k-points): 44 s on 16 vCPUs (Intel Xeon 6975P-C).", "r²SCAN+rVV10 single point with independent-particle optics (14 atoms, 60 k-points, 186 bands, k·p interpolation between the k-points): 2.8 min on 4 vCPUs (Intel Xeon).", "r²SCAN+rVV10 single point with independent-particle optics (14 atoms, 60 k-points, 1 k-point for the optics, 50 empty bands): 84 s on 4 vCPUs (Intel Xeon).", "Together these used 29 vCPU-minutes."]}}